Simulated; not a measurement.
{"formula": "Mn9Co7", "space_group": "Pm-3m", "property": "magnetocrystalline anisotropy and orbital moments", "method": {"name": "r²SCAN with spin–orbit coupling, by second variation with a local stand-in for r²SCAN's exchange–correlation kernel in the spins' response", "program": "dft", "known_error": "We haven't tested its orbital moments against measurements."}, "notes": ["These values belong to the calculated collinear order, which may well not be the real one, and another order would have others.", "Orbital moments are means over a site's atoms, within atomic spheres, in second variation, and positive where parallel to the atom's spin.", "The finest k-mesh has 256 points, with 111 empty bands and a smearing of 0.1 eV.", "The remaining notes are on the crystal's structure and ground state.", "r²SCAN puts the magnetic metals Cr, Fe and Co too low in energy beside many of their compounds, so one that has been made can seem unstable, most of all where that element is among its competing phases.", "r²SCAN can give a metal moments that are too large, or that the real one lacks, and can choose the wrong order.", "r²SCAN's large moments on Mn made several metals' volumes over 5% too large in our tests."], "structure": {"cell": {"a": 5.742}, "sites": [["Mn", "1a", 0, 0, 0], ["Mn", "8g", 0.2543, 0.2543, 0.2543], ["Co", "1b", 0.5, 0.5, 0.5], ["Co", "3c", 0, 0.5, 0.5], ["Co", "3d", 0.5, 0, 0]], "relaxed_in": "r²SCAN", "starting_structure": "a guess, made by putting other elements into another crystal's structure, and relaxing or resizing it with learned potentials"}, "values": {"anisotropy_constant_MJ_per_m3": null, "spin_magnetisation_T": 1.86, "orbital_moments_μB": {"spins along a": {"Mn1": 0.009, "Mn2": 0.007, "Co1": 0.042, "Co2": 0.03, "Co3": 0.031}}}, "ground_state": {"method": "r²SCAN", "program": "dft", "energy_above_hull_meV_per_atom": 56, "magnetic_order": "ferrimagnetic"}, "notes_on_the_results": {"notes": ["In the calculated order, spins are parallel out to 2.50 Å, and opposed in all of the Mn1–Mn2 pairs at 2.53 Å and in none of the Mn2–Mn2 pairs at 2.82 Å. An element's sites are numbered as they come in the structure. The real crystal's pattern can be another.", "Spin–orbit coupling is added to the collinear state by second variation. In r²SCAN the spin moments within atomic spheres are Mn1 −3.38, Mn2 3.14, Co1 1.64, Co2 1.33, Co3 1.26 μB.", "The crystal and its order are cubic, so to second order in the coupling no direction is favoured. The fourth-order constant that is left isn't calculated. In a metal it is usually some hundredths of a MJ/m³, but can be much more where an atom has a large orbital moment."]}, "run_times": {"this_property": ["r²SCAN single point with force-theorem magnetic anisotropy (16 atoms, 256 k-points, spin-polarised): 35 s on 16 vCPUs (AMD EPYC)."]}}